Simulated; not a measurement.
{"formula": "Y2PdPt3Al4", "space_group": "P-4m2", "property": "orbital make-up of the electronic states", "method": {"name": "r²SCAN, with Löwdin's projections of the states", "program": "our DFT code", "known_error": "In our tests on 61 crystals, our DFT code and VASP agreed within 0.05 eV on a centre and 1 point on a share nine times in ten, but another choice of orbitals often changes a share by 10 to 60% of itself, and typically moves a centre by 0.1 eV, or by 0.3 for an early metal's d and 0.7 for a metal's p."}, "notes": ["Our DFT code projects the states on free atoms' orbitals, made orthogonal by Löwdin's method, and our own script averages over energy, so counts and shares are approximate.", "A shell's centre is the mean energy of the middle 80% of its filled states, over all its element's atoms, and its marks are the means around their 10% and 90% points. Its count includes its share of the bonds, so a formally empty shell has one too.", "Energies are from the Fermi level, and states are counted down to −12 eV, or −17 for Y 4d and Al 3p. A shell may have gaps between its marks, so its centre is a mean and needn't be a level. Weight in a distant band can pull a mark far out, and the centre too.", "Densities of states are of both spins, and are converged to about 5%, except beside narrow peaks and in dips. Those at the Fermi level are averaged over about 0.1 eV, so beside a steep edge they take in its tail.", "The rest of the states lies in shells that aren't named, such as most elements' outer s, or in no orbital, as between the atoms. Most metals' empty p shells aren't projected on, so their neighbours' counts and shares take in part of that weight.", "The d shell of Y is wide enough to take in part of the neighbours' states, so its weight in the filled states and at the Fermi level can be too high.", "These states are calculated without spin–orbit coupling, which would split Pt 5d."], "values": {"filled_shells": {"Y 4d": {"electrons_per_atom": 1.9, "centre_eV": -2.56, "lower_mark_eV": -6.3, "upper_mark_eV": -0.2}, "Pd 4d": {"electrons_per_atom": 9.3, "centre_eV": -3.78, "lower_mark_eV": -5.4, "upper_mark_eV": -2.4}, "Pt 5d": {"electrons_per_atom": 9.0, "centre_eV": -3.97, "lower_mark_eV": -5.4, "upper_mark_eV": -2.5}, "Al 3p": {"electrons_per_atom": 2.2, "centre_eV": -3.35, "lower_mark_eV": -6.8, "upper_mark_eV": -0.4}}, "states_at_the_fermi_level_per_eV_per_atom": 0.7, "mean_states_per_eV_per_atom_in_ranges_from_the_fermi_level": {"−1.5 to 0 eV": 0.45, "−0.3 to 0 eV": 0.7, "0 to 0.3 eV": 0.54, "0 to 1.5 eV": 0.43}, "shares_at_the_fermi_level_percent": {"Al 3p": 36, "Y 4d": 31, "Pt 5d": 15, "Pd 4d": 6, "the rest": 12}, "states_at_the_fermi_level_per_eV_per_atom_of_its_element": {"Y 4d": 1.07, "Pd 4d": 0.43, "Pt 5d": 0.35, "Al 3p": 0.64}}, "structure": {"cell": {"a": 4.2, "c": 10.367}, "sites": [["Y", "2g", 0, 0.5, 0.2525], ["Pd", "1a", 0, 0, 0], ["Pt", "1b", 0.5, 0.5, 0], ["Pt", "2g", 0, 0.5, 0.6362], ["Al", "1c", 0.5, 0.5, 0.5], ["Al", "1d", 0, 0, 0.5], ["Al", "2g", 0, 0.5, 0.8715]], "relaxed_in": "r²SCAN", "starting_structure": "a calculated one from the Alexandria database"}, "ground_state": {"method": "r²SCAN", "program": "our DFT code", "energy_above_hull_meV_per_atom": 14, "magnetic_order": "none"}, "notes_on_the_results": {"notes": ["Within 1.5 eV of the Fermi level the density of states, per eV and atom and averaged over about 0.1 eV, is highest (0.75) at −0.10 eV. It stays above half of that from −0.83 to +1.08 eV. Within 1.5 eV of the Fermi level it is lowest (0.25) at the lower end of that range."]}, "run_times": {"this_property": ["Our DFT code, r²SCAN single point with density of states (10 atoms, 324 k-points, 1,792-point k-mesh for the density of states): 26 s on 16 vCPUs (AMD EPYC)."]}}